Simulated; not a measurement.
{"formula": "C7H11NO4S", "space_group": "P-1", "property": "spin–orbit splittings at the band edges", "method": {"name": "r²SCAN with spin–orbit coupling", "program": "dft", "known_error": "In our tests on 11 semiconductors with no atom heavier than tellurium, r²SCAN's split-off energies were typically 5% under the measured ones (in Carrier and Wei, arXiv:cond-mat/0403409), while its gaps are usually too narrow, and its spin splittings have had only one test against measurement (Sakano et al., arXiv:1205.3005)."}, "notes": ["The bands, and so the gap, were made self-consistent with spin–orbit coupling, with no atom moved.", "The crystal has an inversion, which with time reversal keeps every level twofold, so no band's spins are split.", "Coordinates of k are in the reciprocal axes of the conventional cell.", "The remaining notes are on the crystal's structure and ground state.", "In a crystal of molecules, the gap in r²SCAN+rVV10 was typically 35 to 45% narrower than by G₀W₀ in our tests."], "structure": {"cell": {"a": 5.847, "b": 8.475, "c": 8.67, "alpha": 92.41, "beta": 97.47, "gamma": 96.28}, "sites": [["C", "2i", -0.0004, 0.2301, 0.3238], ["C", "2i", 0.0753, 0.7008, 0.3735], ["C", "2i", 0.1142, 0.2184, 0.6028], ["C", "2i", 0.1483, 0.1862, 0.4487], ["C", "2i", 0.1911, 0.694, 0.6474], ["C", "2i", 0.2293, 0.6584, 0.4957], ["C", "2i", 0.2725, 0.1688, 0.7372], ["H", "2i", -0.0316, 0.5886, 0.1549], ["H", "2i", 0.0323, 0.2064, 0.2053], ["H", "2i", 0.1492, 0.761, 0.1524], ["H", "2i", 0.1777, 0.0901, 0.81], ["H", "2i", 0.2493, 0.5912, 0.2143], ["H", "2i", 0.2965, 0.1262, 0.4264], ["H", "2i", 0.3372, 0.8803, -0.0069], ["H", "2i", 0.2777, 0.022, 0.0934], ["H", "2i", 0.3559, 0.2711, 0.8127], ["H", "2i", 0.3741, 0.5958, 0.4731], ["H", "2i", 0.4075, 0.1052, 0.6962], ["O", "2i", 0.2189, 0.9146, 0.0531], ["O", "2i", 0.2473, 0.5688, 0.9161], ["O", "2i", 0.5197, 0.7933, 0.873], ["O", "2i", 0.4662, 0.4627, 0.2626], ["N", "2i", 0.1125, 0.6589, 0.2148], ["S", "2i", 0.3889, 0.6428, 0.8052]], "relaxed_in": "r²SCAN+rVV10", "starting_structure": "a measured one from the Crystallography Open Database"}, "values": {"r²SCAN_gap_without_the_coupling_eV": 4.4, "r²SCAN_gap_with_the_coupling_eV": 4.4, "valence_top_at": "zone-boundary point k = (0.5, −0.5, 0)", "conduction_bottom_at": "zone-boundary point k = (0.5, −0.5, 0)", "valence_spin_splitting_meV": 0, "valence_spin_splitting_coefficient_α_eV_Å": 0, "conduction_spin_splitting_meV": 0, "conduction_spin_splitting_coefficient_α_eV_Å": 0}, "ground_state": {"method": "r²SCAN+rVV10", "program": "dft", "energy_above_hull_meV_per_atom": 142, "magnetic_order": "none"}, "notes_on_the_results": {"notes": ["Without the coupling, neither edge is a threefold level that lies clear of the other bands, so no split-off energy is given.", "The remaining notes are on the crystal's structure and ground state.", "Its volume ends 6% smaller than in the measured structure from which it began. The calculation leaves out thermal and zero-point expansion."]}, "run_times": {"this_property": ["r²SCAN single point, 2 runs (48 atoms): 6 s (24 k-points) and 16 s (112 k-points) on 16 vCPUs (AMD EPYC).", "r²SCAN single point with band energies, 2 runs (48 atoms, 24 k-points): 9 s (bands at 30 k-points) and 18 s (bands at 108 k-points) on 16 vCPUs (AMD EPYC).", "r²SCAN+SOC single point with band energies (48 atoms, 24 k-points, with a search for the band edges over many further k-points): 18 s on 16 vCPUs (AMD EPYC).", "Together these used 18 vCPU-minutes."]}}